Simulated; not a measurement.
{"formula": "YZr2P3", "space_group": "Immm", "property": "relaxed structure and formation energy", "method": {"name": "r²SCAN", "program": "dft", "known_error": "On compounds other than oxides and halides in our tests, it missed measured formation enthalpies by 0.06 eV per atom and volumes by 1.6% on average. Its competing phases and elements may have used any of our builds. Put on one zero, their energies agreed within 0.13 meV per atom in nine of ten, but about one magnetic run in fifty ended in another state."}, "notes": ["A learned potential took the relaxation's first steps, and DFT finished it. No distortion of lower symmetry was looked for, except any that an order of spins or orbitals brings, so the crystal may be unstable against one.", "The hull is built from a list of measured and predicted phases of these elements, in the same method. Most of those were relaxed by a learned potential and then loosely by DFT, which in a few left the potential's cell as it was.", "In our tests the cohesive energies of 22 transition metals missed by 0.4 eV per atom on average, and a compound carries its elements' errors in proportion.", "The states at the Fermi level are averaged over about 0.1 eV.", "A label such as P1 counts that element's sites, in the structure's order.", "The formation energy is relative to hcp Y (ferromagnetic in r²SCAN, unlike the real metal; the moments lower that metal by about 40 meV per Y atom), ω-Zr (lower in r²SCAN than its usual form) and black P (measured enthalpies usually start from red P or else from white P, which lies higher).", "Our list of phases has no other structure of this formula, so none was compared."], "structure": {"cell": {"a": 3.82, "b": 5.409, "c": 11.467}, "sites": [["Y", "2a", 0, 0, 0], ["Zr", "4i", 0, 0, 0.3375], ["P", "2d", 0.5, 0, 0.5], ["P", "4j", 0.5, 0, 0.1745]], "relaxed_in": "r²SCAN", "before_relaxation": {"source": "a calculated one from the Alexandria database", "space_group": "Immm", "cell": {"a": 3.814, "b": 5.417, "c": 11.491}, "sites": [["Y", "2a", 0, 0, 0], ["Zr", "4i", 0, 0, 0.3372], ["P", "2d", 0.5, 0, 0.5], ["P", "4j", 0.5, 0, 0.1744]]}}, "values": {"formation_energy_eV_per_atom": -1.618, "energy_above_hull_meV_per_atom": 44, "cohesive_energy_eV_per_atom": 5.89, "band_gap_eV": 0.0, "states_at_fermi_level_per_eV_per_atom": 0.34, "unenhanced_sommerfeld_coefficient_mJ_per_K2_per_mol_of_atoms": 0.81, "density_g_per_cm3": 5.11, "volume_Å3_per_atom": 19.74, "magnetic_order": "none", "dimensions_of_bonding": 3, "is_polar": false, "nearest_neighbours_Å": {"Zr–P": 2.67, "Y–P": 2.7}, "neighbours": {"Y": "6 P (2 at 2.70 and 4 at 2.77 Å) [YP₆ octahedron]", "Zr": "6 P (4 at 2.67 and 2 at 2.71 Å) and 7 Zr (1 at 3.73, 2 at 3.82 and 4 at 3.87 Å) [ZrP₆ octahedron]", "P1": "4 Zr at 2.67 Å and 2 Y at 2.70 Å", "P2": "4 Zr (2 at 2.67 and 2 at 2.71 Å) and 2 Y at 2.77 Å"}, "shortest_distances_of_other_pairs_Å": {"Y–Zr": 3.8, "Y–Y": 3.82}, "lowest_mixture_of_other_formulas": [{"formula": "ZrP", "space_group": "P6_3/mmc", "share_of_atoms": 0.667, "formation_energy_eV_per_atom": -1.557, "structure_is_from": "the Materials Project"}, {"formula": "YP", "space_group": "Fm-3m", "share_of_atoms": 0.333, "formation_energy_eV_per_atom": -1.872, "structure_is_from": "the Materials Project"}], "energy_above_that_mixture_meV_per_atom": 44}, "notes_on_the_results": {"notes": ["Through its 6 P, Y shares edges with 2 Y and 10 Zr, and corners with 2 Y (Y–P–Y 180°) and 4 Zr. Through its 6 P, Zr shares edges with 5 Y and 7 Zr, and corners with 2 Y and 4 Zr (Zr–P–Zr 174 to 180°).", "No lower state came from starting with parallel spins."]}, "run_times": {"relaxation_and_ground_state": ["The learned potential PET-MAD, first guess at the structure, which DFT may not use (6 atoms): 16 s on 4 vCPUs (AMD EPYC).", "r²SCAN single point, 5 runs (6 atoms): from 6 s (243 k-points, light settings) to 14 s (960 k-points) on 4 vCPUs (AMD EPYC), summing to 50 s.", "r²SCAN relaxation (6 atoms, 320 k-points, 5 steps): 15 s on 4 vCPUs (AMD EPYC).", "r²SCAN relaxation (6 atoms, 960 k-points, 4 steps): 9 s on 16 vCPUs (AMD EPYC).", "r²SCAN single point with band energies (6 atoms, 432 k-points, bands at 307 k-points): 8 s on 16 vCPUs (AMD EPYC).", "Together these used 9.9 vCPU-minutes."]}}